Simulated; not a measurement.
{"formula": "KSbF4", "space_group": "Pmmn", "property": "electric field gradients and quadrupole couplings", "method": {"name": "r²SCAN", "program": "dft", "known_error": "In our tests on 74 crystals, 83 quadrupole couplings of various elements lay typically 10% from the measured ones, and within 25% four times in five, though small ones can be far off."}, "notes": ["The gradients are for atoms at rest. Vzz is the tensor's principal value of largest size. A coupling is the size of eQVzz/h, for the isotope's tabulated quadrupole moment Q (Stone, IAEA, INDC(NDS)-0833, 2021). A site's number counts its element's sites in the structure's order.", "Spin–orbit coupling is left out, which can move the gradients at and beside Sb. In our tests it moved some heavy elements' by next to nothing, and Bi's in Bi₂Se₃ by over half.", "The remaining notes are on the crystal's structure and ground state.", "The gap of a halide in r²SCAN is typically 25 to 35% too narrow, by our tests."], "values": {"sites": {"K1": {"Vzz_1e21_V_per_m2": 1.37, "asymmetry": 0.56, "isotope": "39K", "quadrupole_coupling_size_MHz": 2.0, "highest_NQR_line_MHz": 1.05}, "K2": {"Vzz_1e21_V_per_m2": 0.95, "asymmetry": 0.39, "isotope": "39K", "quadrupole_coupling_size_MHz": 1.39, "highest_NQR_line_MHz": 0.713}, "Sb1": {"Vzz_1e21_V_per_m2": -36.0, "asymmetry": 0.11, "Vzz_axis": "at 29° to its shortest bond (to F)", "isotope": "121Sb", "quadrupole_coupling_size_MHz": 473, "highest_NQR_line_MHz": 141}, "Sb2": {"Vzz_1e21_V_per_m2": -32.4, "asymmetry": 0.25, "Vzz_axis": "at 23° to its shortest bond (to F)", "isotope": "121Sb", "quadrupole_coupling_size_MHz": 425, "highest_NQR_line_MHz": 126}, "F1": {"Vzz_1e21_V_per_m2": 12.9, "asymmetry": 0.06}, "F2": {"Vzz_1e21_V_per_m2": 12.8, "asymmetry": 0.11}, "F3": {"Vzz_1e21_V_per_m2": 9.46, "asymmetry": 0.24}, "F4": {"Vzz_1e21_V_per_m2": 9.5, "asymmetry": 0.16}, "F5": {"Vzz_1e21_V_per_m2": 10.1, "asymmetry": 0.05}}}, "structure": {"origin_choice": 2, "cell": {"a": 11.538, "b": 16.164, "c": 4.542}, "sites": [["K", "4c", 0, 0, 0], ["K", "4e", 0.25, 0.1332, 0.3908], ["Sb", "4e", 0.25, 0.5958, 0.5718], ["Sb", "4f", 0.4998, 0.25, 0.9452], ["F", "4e", 0.25, 0.5398, 0.9524], ["F", "4f", 0.0787, 0.25, 0.3297], ["F", "8g", 0.0959, 0.651, 0.8104], ["F", "8g", 0.117, 0.1587, 0.8793], ["F", "8g", 0.1319, 0.5082, 0.482]], "relaxed_in": "r²SCAN", "starting_structure": "a measured one from the Crystallography Open Database"}, "ground_state": {"method": "r²SCAN", "program": "dft", "energy_above_hull_meV_per_atom": 0, "magnetic_order": "none"}, "notes_on_the_results": {"notes": ["By Löwdin's projections, Sb1's p orbital along the axis of Vzz holds 0.71 electrons, and the two across it 0.43 each on average; Sb2's p orbital along the axis of Vzz holds 0.69 electrons, and the two across it 0.43 each on average. These counts move charge from anions to cations, so they compare only between sites with like neighbours, and to about 0.03 electron. In our tests such counts followed large changes of a gradient, but not always those of about 10%."]}, "run_times": {"this_property": ["r²SCAN single point with electric field gradients (48 atoms, 48 k-points): 22 s on 16 vCPUs (AMD EPYC).", "r²SCAN single point (48 atoms, 48 k-points): 41 s on 16 vCPUs (AMD EPYC).", "Together these used 17 vCPU-minutes."]}}